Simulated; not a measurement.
{"formula": "Mn2VAl", "space_group": "Fm-3m", "property": "vacancy", "of": {"defect": "Mn vacancy", "charge": 0}, "method": {"name": "r²SCAN supercell, relaxed in a fixed cell", "program": "dft", "known_error": "In 25 pure metals the vacancy's energy was 0.3 eV from the measured one on average and up to 1.1 eV off; no alloy or metallic compound was checked, and of magnetic compounds only two oxides, whose O vacancies were 0.3 and 0.9 eV too high."}, "notes": ["It is in a ferrimagnetic supercell of 64 atoms that repeats every 10.5 Å.", "In the compound the chemical potential of Mn is at most its element's, and wherever it is lower, the vacancy costs less by as much.", "The remaining notes are on the crystal's structure and ground state.", "r²SCAN can give a metal moments that are too large, or that the real one lacks, and can choose the wrong order.", "r²SCAN's large moments on Mn made several metals' volumes over 5% too large in our tests."], "structure": {"cell": {"a": 6.055}, "sites": [["Mn", "8c", 0.25, 0.25, 0.25], ["V", "4a", 0, 0, 0], ["Al", "4b", 0.5, 0.5, 0.5]], "relaxed_in": "r²SCAN", "starting_structure": "a calculated one from the Materials Project"}, "values": {"formation_energy_with_its_atom_put_in_its_element_eV": 1.9, "the_same_with_no_atom_moved_eV": 2.07, "element_as": "antiferromagnetic δ-Mn (space group Im-3m, lower in r²SCAN than its usual form)", "change_of_net_moment_muB": -4.2}, "ground_state": {"method": "r²SCAN", "program": "dft", "energy_above_hull_meV_per_atom": 0, "magnetic_order": "ferrimagnetic"}, "notes_on_the_results": {"notes": ["Relaxing moves the nearest atoms: 4 V by 0.01 Å outwards; 4 Al by 0.14 Å inwards; 6 Mn by 0.05 Å outwards.", "A learned potential (PET-OMat) gave DFT its first guess, and found no other low minimum by pushing the atoms around this vacancy."]}, "run_times": {"this_property": ["The learned potential PET-OMat, relaxations of a supercell with a vacancy (63 atoms, 1 defect position): 24 s on 16 vCPUs (AMD EPYC).", "r²SCAN relaxation in a fixed cell, 2 runs (3×3×3 k-mesh, spin-polarised): 41 s (63 atoms, 5 steps) and 41 s (64 atoms, 4 steps) on 16 vCPUs (AMD EPYC).", "r²SCAN single point, 2 runs (4 atoms, spin-polarised): 5 s (432 k-points) and 11 s (3,456 k-points) on 4 vCPUs (AMD EPYC).", "r²SCAN single point, 2 runs (63 atoms, spin-polarised): 34 s (3×3×3 k-mesh) and 1.7 min (6×6×6 k-mesh) on 16 vCPUs (AMD EPYC).", "Together these used 66 vCPU-minutes.", "Its runs, timed or not, include those on the perfect crystal, but not any shared ones behind its element's energy."]}}